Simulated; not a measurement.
{"formula": "C10H8Cl2N2S2Si", "space_group": "P-1", "property": "orbital make-up of the electronic states", "method": {"name": "r²SCAN+rVV10, with Löwdin's projections of the states", "program": "our DFT code", "known_error": "In our tests on 61 crystals, our DFT code and VASP agreed within 0.05 eV on a centre and 1 point on a share nine times in ten, but another choice of orbitals often changes a share by 10 to 60% of itself, and typically moves a centre by 0.1 eV, or by 0.3 for an early metal's d and 0.7 for a metal's p."}, "notes": ["Our DFT code projects the states on free atoms' orbitals, made orthogonal by Löwdin's method, and our own script averages over energy, so counts and shares are approximate.", "A shell's centre is the mean energy of the middle 80% of its filled states, over all its element's atoms, and its marks are the means around their 10% and 90% points. Its count includes its share of the bonds, so a formally empty shell has one too.", "Energies are from the valence-band top, and states are counted down to −12 eV. A shell may have gaps between its marks, so its centre is a mean and needn't be a level. Weight in a distant band can pull a mark far out, and the centre too.", "The shares of the highest filled and the lowest empty state are means over any states that are degenerate with them. Those within 0.3 eV can differ, since a flatter band nearby can outweigh that state.", "The rest of the states lies in shells that aren't named, such as most elements' outer s, or in no orbital, as between the atoms.", "The remaining notes are on the crystal's structure and ground state.", "In a crystal of molecules, the gap in r²SCAN+rVV10 was typically 35 to 45% narrower than by G₀W₀ in our tests."], "caution": "Some of these results are doubtful; see the notes after them.", "structure": {"cell": {"a": 6.963, "b": 8.034, "c": 12.055, "alpha": 83.22, "beta": 87.16, "gamma": 67.05}, "sites": [["N", "2i", 0.1698, 0.2041, 0.386], ["N", "2i", 0.3242, 0.0735, 0.1872], ["H", "2i", 0.1972, 0.9682, 0.4854], ["H", "2i", 0.2093, 0.0052, 0.9303], ["H", "2i", 0.21, 0.3168, 0.9177], ["H", "2i", 0.2734, 0.5575, 0.4495], ["H", "2i", 0.3288, 0.058, 0.6487], ["H", "2i", 0.3665, 0.3579, 0.6287], ["H", "2i", 0.4885, 0.6233, 0.1703], ["H", "2i", 0.4748, 0.2462, 0.136], ["Si", "2i", 0.0481, 0.2096, 0.2438], ["C", "2i", 0.1881, 0.3672, 0.3731], ["C", "2i", 0.2178, 0.0956, 0.4823], ["C", "2i", 0.2615, 0.4261, 0.4598], ["C", "2i", 0.2909, 0.1469, 0.5713], ["C", "2i", 0.3128, 0.3136, 0.5593], ["C", "2i", 0.3245, 0.9034, 0.1996], ["C", "2i", 0.34, 0.0331, 0.894], ["C", "2i", 0.3407, 0.2077, 0.8853], ["C", "2i", 0.4914, 0.758, 0.1621], ["C", "2i", 0.4876, 0.1067, 0.1421], ["S", "2i", 0.0944, 0.9113, 0.2642], ["S", "2i", 0.0989, 0.4728, 0.2418], ["Cl", "2i", 0.0822, 0.7205, 0.9242], ["Cl", "2i", 0.261, 0.7059, 0.6765]], "relaxed_in": "r²SCAN+rVV10", "starting_structure": "a measured one from the Crystallography Open Database"}, "values": {"filled_shells": {"N 2p": {"electrons_per_atom": 3.5, "centre_eV": -5.81, "lower_mark_eV": -10.8, "upper_mark_eV": -2.0}, "H 1s": {"electrons_per_atom": 0.7, "centre_eV": -6.22, "lower_mark_eV": -10.3, "upper_mark_eV": -3.6}, "Si 3p": {"electrons_per_atom": 1.4, "centre_eV": -4.88, "lower_mark_eV": -8.6, "upper_mark_eV": -2.7}, "C 2p": {"electrons_per_atom": 2.7, "centre_eV": -5.26, "lower_mark_eV": -9.9, "upper_mark_eV": -1.8}, "S 3p": {"electrons_per_atom": 4.2, "centre_eV": -2.3, "lower_mark_eV": -5.9, "upper_mark_eV": -0.2}, "Cl 3p": {"electrons_per_atom": 5.5, "centre_eV": -2.34, "lower_mark_eV": -4.8, "upper_mark_eV": -1.3}}, "shares_within_0.3_eV_of_the_valence_band_top_percent": {"S 3p": 55, "C 2p": 35, "N 2p": 6, "Cl 3p": 3, "the rest": 1}, "shares_within_0.3_eV_of_the_conduction_band_bottom_percent": {"C 2p": 69, "N 2p": 19, "S 3p": 3, "Cl 3p": 2, "Si 3p": 1, "the rest": 6}, "shares_of_the_highest_filled_state_percent": {"S 3p": 54, "C 2p": 37, "N 2p": 5, "Cl 3p": 2, "the rest": 1}, "shares_of_the_lowest_empty_state_percent": {"C 2p": 69, "N 2p": 21, "Cl 3p": 2, "S 3p": 1, "Si 3p": 1, "the rest": 6}}, "ground_state": {"method": "r²SCAN+rVV10", "program": "our DFT code", "energy_above_hull_meV_per_atom": 245, "magnetic_order": "none"}, "notes_on_the_results": {"notes": ["What a shell has below the lowest energy that is counted, as in the 2s bands of N, O and F, is left out, so its count can be short. That limit may run through a band here, so the marks and centres of N 2p and H 1s may depend on it."]}, "run_times": {"this_property": ["Our DFT code, r²SCAN+rVV10 single point with density of states (50 atoms, 48 k-points, 360-point k-mesh for the density of states): 2.0 min on 16 vCPUs (AMD EPYC)."]}}